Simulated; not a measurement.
{"series": "Core levels after a step on β-Si₃N₄(0001) with 6.0 NH₂ and 6.0 NH per nm²: NH₃ replaces one NEtMe of grafted Hf(NEtMe)₄ after another", "what_changes": "the number of ligands already replaced", "about": "These values are gathered from the members' own records, and the series may have further members that aren't given here. A pair of members is compared in the methods that have both. The methods disagree on it if two put it in opposite orders, each by more than any stated margin, and it's otherwise too close to tell if one is within that margin. Signs are counted likewise. A percentage is null where the mean size is within the margin. Agreement between methods doesn't show that they're right.", "quantities": [{"quantity": "Hf 4f7/2 binding energy from the clean face's vacuum level, in eV", "methods_and_checks": ["Plane-wave PAW DFT in VASP 6.6.1, as the difference of total energies with and without a core hole, corrected on a surface for the hole's periodic images. Each functional takes the same structure, which r²SCAN+rVV10 in our DFT code relaxed, mostly from a learned potential's proposal. Each element's binding energies are tied to one measured line, so the functionals' agreement on their size shows little, and it's their changes between members that test them. The runs have a frozen core, and on our test molecules r²SCAN's 2p shifts of Al, Si, P and S were on average 6 to 7% larger than all-electron PySCF's, by up to 0.6 eV, and some metals' were off by as large a share or more. A small shift whose initial- and final-state parts nearly cancel can be off by a larger one. A member with unlike atoms of an element gives the sort that its note names. Unless the quantity names an element, that atom can be of another element from one member to the next, as the one that binds comes first. Outside metals each face has its own zero, its vacuum level, so a change of binding energy between faces includes that of their potentials, and spectra wouldn't show it as it stands. Members can differ in their site and coverage, and their own records have the known errors."], "members": [{"member": "0", "note": "4f7/2 of Hf in C6H18HfN3, bonded to 3 N, and to 2 N of the surface; its sort is unchecked against measurements", "r²SCAN": 19.15, "HSE06": 19.11, "PBEsol": 18.83}, {"member": "1", "note": "4f7/2 of Hf in C3H12HfN3, bonded to 3 N, and to 2 N of the surface; its sort is unchecked against measurements", "r²SCAN": 19.39, "HSE06": 19.34, "PBEsol": 19.07}, {"member": "2", "note": "4f7/2 of Hf in H6HfN3, bonded to 3 N, and to 2 N of the surface; its sort is unchecked against measurements", "r²SCAN": 19.49, "HSE06": 19.42, "PBEsol": 19.16}], "agreement": {"margin": 0.1, "all methods": {"on_each_member's_sign": {"agree": 3, "disagree": 0}, "on_each_pair's_order": {"agree": 2, "disagree": 0, "too_close_to_tell": 1}}, "HSE06 against r²SCAN": {"on_each_member's_sign": {"agree": 3, "disagree": 0}, "on_each_pair's_order": {"agree": 2, "disagree": 0, "too_close_to_tell": 1}, "mean_difference": -0.0533, "mean_absolute_difference_as_percent_of_the_mean_size": 0.3, "mean_absolute_difference_in_changes_between_members_as_percent_of_their_mean_size": 8.8}, "PBEsol against r²SCAN": {"on_each_member's_sign": {"agree": 3, "disagree": 0}, "on_each_pair's_order": {"agree": 2, "disagree": 0, "too_close_to_tell": 1}, "mean_difference": -0.323, "mean_absolute_difference_as_percent_of_the_mean_size": 1.7, "mean_absolute_difference_in_changes_between_members_as_percent_of_their_mean_size": 2.9}}}, {"quantity": "N 1s binding energy from the clean face's vacuum level, in eV", "methods_and_checks": ["Plane-wave PAW DFT in VASP 6.6.1, as the difference of total energies with and without a core hole, corrected on a surface for the hole's periodic images. Each functional takes the same structure, which r²SCAN+rVV10 in our DFT code relaxed, mostly from a learned potential's proposal. Each element's binding energies are tied to one measured line, so the functionals' agreement on their size shows little, and it's their changes between members that test them. The runs have a frozen core, and on our test molecules r²SCAN's 2p shifts of Al, Si, P and S were on average 6 to 7% larger than all-electron PySCF's, by up to 0.6 eV, and some metals' were off by as large a share or more. A small shift whose initial- and final-state parts nearly cancel can be off by a larger one. A member with unlike atoms of an element gives the sort that its note names. Unless the quantity names an element, that atom can be of another element from one member to the next, as the one that binds comes first. Outside metals each face has its own zero, its vacuum level, so a change of binding energy between faces includes that of their potentials, and spectra wouldn't show it as it stands. Members can differ in their site and coverage, and their own records have the known errors."], "members": [{"member": "0", "note": "1s of N in C6H18HfN3, bonded to 2 H and Hf; its sort is unchecked against measurements", "r²SCAN": 401.23, "HSE06": 401.24, "PBEsol": 401.3}, {"member": "1", "note": "1s of N in C3H12HfN3, bonded to 2 H and Hf; its sort is unchecked against measurements", "r²SCAN": 401.33, "HSE06": 401.33, "PBEsol": 401.43}, {"member": "2", "note": "1s of N in H6HfN3, bonded to 2 H and Hf; its sort is unchecked against measurements", "r²SCAN": 401.29, "HSE06": 401.29, "PBEsol": 401.37}], "agreement": {"margin": 0.1, "all methods": {"on_each_member's_sign": {"agree": 3, "disagree": 0}, "on_each_pair's_order": {"agree": 0, "disagree": 0, "too_close_to_tell": 3}}, "HSE06 against r²SCAN": {"on_each_member's_sign": {"agree": 3, "disagree": 0}, "on_each_pair's_order": {"agree": 0, "disagree": 0, "too_close_to_tell": 3}, "mean_difference": 0.00333, "mean_absolute_difference_as_percent_of_the_mean_size": 0.0, "mean_absolute_difference_in_changes_between_members_as_percent_of_their_mean_size": null}, "PBEsol against r²SCAN": {"on_each_member's_sign": {"agree": 3, "disagree": 0}, "on_each_pair's_order": {"agree": 0, "disagree": 0, "too_close_to_tell": 3}, "mean_difference": 0.0833, "mean_absolute_difference_as_percent_of_the_mean_size": 0.0, "mean_absolute_difference_in_changes_between_members_as_percent_of_their_mean_size": null}}}, {"quantity": "C 1s binding energy from the clean face's vacuum level, in eV", "methods_and_checks": ["Plane-wave PAW DFT in VASP 6.6.1, as the difference of total energies with and without a core hole, corrected on a surface for the hole's periodic images. Each functional takes the same structure, which r²SCAN+rVV10 in our DFT code relaxed, mostly from a learned potential's proposal. Each element's binding energies are tied to one measured line, so the functionals' agreement on their size shows little, and it's their changes between members that test them. The runs have a frozen core, and on our test molecules r²SCAN's 2p shifts of Al, Si, P and S were on average 6 to 7% larger than all-electron PySCF's, by up to 0.6 eV, and some metals' were off by as large a share or more. A small shift whose initial- and final-state parts nearly cancel can be off by a larger one. A member with unlike atoms of an element gives the sort that its note names. Unless the quantity names an element, that atom can be of another element from one member to the next, as the one that binds comes first. Outside metals each face has its own zero, its vacuum level, so a change of binding energy between faces includes that of their potentials, and spectra wouldn't show it as it stands. Members can differ in their site and coverage, and their own records have the known errors."], "members": [{"member": "0", "note": "1s of C in C6H18HfN3, bonded to 2 H, N and C; its sort is unchecked against measurements", "r²SCAN": 289.17, "HSE06": 289.19, "PBEsol": 289.21}, {"member": "1", "note": "1s of C in C3H12HfN3, bonded to 2 H, N and C; its sort is unchecked against measurements", "r²SCAN": 289.47, "HSE06": 289.48, "PBEsol": 289.5}], "agreement": {"margin": 0.1, "all methods": {"on_each_member's_sign": {"agree": 2, "disagree": 0}, "on_each_pair's_order": {"agree": 1, "disagree": 0}}, "HSE06 against r²SCAN": {"on_each_member's_sign": {"agree": 2, "disagree": 0}, "on_each_pair's_order": {"agree": 1, "disagree": 0}, "mean_difference": 0.015, "mean_absolute_difference_as_percent_of_the_mean_size": 0.0, "mean_absolute_difference_in_changes_between_members_as_percent_of_their_mean_size": 3.3}, "PBEsol against r²SCAN": {"on_each_member's_sign": {"agree": 2, "disagree": 0}, "on_each_pair's_order": {"agree": 1, "disagree": 0}, "mean_difference": 0.035, "mean_absolute_difference_as_percent_of_the_mean_size": 0.0, "mean_absolute_difference_in_changes_between_members_as_percent_of_their_mean_size": 3.3}}}, {"quantity": "shift from the substrate's own line, of a surface atom that the species has changed, in eV", "methods_and_checks": ["Plane-wave PAW DFT in VASP 6.6.1, as the difference of total energies with and without a core hole, corrected on a surface for the hole's periodic images. Each functional takes the same structure, which r²SCAN+rVV10 in our DFT code relaxed, mostly from a learned potential's proposal. Each element's binding energies are tied to one measured line, so the functionals' agreement on their size shows little, and it's their changes between members that test them. The runs have a frozen core, and on our test molecules r²SCAN's 2p shifts of Al, Si, P and S were on average 6 to 7% larger than all-electron PySCF's, by up to 0.6 eV, and some metals' were off by as large a share or more. A small shift whose initial- and final-state parts nearly cancel can be off by a larger one. A member with unlike atoms of an element gives the sort that its note names. Unless the quantity names an element, that atom can be of another element from one member to the next, as the one that binds comes first. Outside metals each face has its own zero, its vacuum level, so a change of binding energy between faces includes that of their potentials, and spectra wouldn't show it as it stands. Members can differ in their site and coverage, and their own records have the known errors."], "members": [{"member": "0", "note": "1s of surface N bonded to H and Si, and to Hf of the species; its sort is unchecked against measurements", "r²SCAN": -0.14, "HSE06": -0.13, "PBEsol": -0.13}, {"member": "1", "note": "1s of surface N bonded to H and Si, and to Hf of the species; its sort is unchecked against measurements", "r²SCAN": -0.07, "HSE06": -0.07, "PBEsol": -0.06}, {"member": "2", "note": "1s of surface N bonded to H and Si, and to Hf of the species; its sort is unchecked against measurements", "r²SCAN": -0.13, "HSE06": -0.13, "PBEsol": -0.12}], "agreement": {"margin": 0.1, "all methods": {"on_each_member's_sign": {"agree": 2, "disagree": 0, "too_close_to_tell": 1}, "on_each_pair's_order": {"agree": 0, "disagree": 0, "too_close_to_tell": 3}}, "HSE06 against r²SCAN": {"on_each_member's_sign": {"agree": 2, "disagree": 0, "too_close_to_tell": 1}, "on_each_pair's_order": {"agree": 0, "disagree": 0, "too_close_to_tell": 3}, "mean_difference": 0.00333, "mean_absolute_difference_as_percent_of_the_mean_size": 2.9, "mean_absolute_difference_in_changes_between_members_as_percent_of_their_mean_size": null}, "PBEsol against r²SCAN": {"on_each_member's_sign": {"agree": 2, "disagree": 0, "too_close_to_tell": 1}, "on_each_pair's_order": {"agree": 0, "disagree": 0, "too_close_to_tell": 3}, "mean_difference": 0.01, "mean_absolute_difference_as_percent_of_the_mean_size": 8.8, "mean_absolute_difference_in_changes_between_members_as_percent_of_their_mean_size": null}}}]}